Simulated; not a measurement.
{"formula": "Ba2Pd4InAs3", "space_group": "P-4m2", "property": "Bader charges", "method": {"name": "r²SCAN, with Bader's analysis of the density", "program": "our DFT code", "known_error": "In our tests on over 100 crystals, our DFT code's and VASP's mean charges of an element differed by 0.01 e in the median, and by about 0.3 e at most, in perchlorates, where our DFT code's match a calculation with all the electrons."}, "notes": ["Sites are numbered by element in the order of the structure's list, and are given only where an element's atoms differ by 0.05 e or more.", "A Bader charge is not an oxidation state: in a salt it's usually smaller, and in an alloy it also counts how the atoms share the space.", "Our own script averages the atoms' charges, and gives any maximum of the density on a bond between two like atoms of a non-metal or metalloid to those atoms.", "Electrons between the atoms, as in an electride, count as an atom's unless the density has a maximum there."], "structure": {"cell": {"a": 4.543, "c": 10.568}, "sites": [["Ba", "2g", 0, 0.5, 0.2411], ["Pd", "1a", 0, 0, 0], ["Pd", "1b", 0.5, 0.5, 0], ["Pd", "2g", 0, 0.5, 0.6368], ["In", "1c", 0.5, 0.5, 0.5], ["As", "1d", 0, 0, 0.5], ["As", "2g", 0, 0.5, 0.8805]], "relaxed_in": "r²SCAN", "starting_structure": "a calculated one from the Alexandria database"}, "values": {"mean_charges_e": {"Ba": 1.29, "Pd": -0.43, "In": 0.45, "As": -0.43}, "charges_of_unlike_sites_e": {"Pd1": -0.27, "Pd2": -0.28, "Pd3": -0.58, "As1": -0.48, "As2": -0.41}, "mean_basin_volumes_Å3": {"Ba": 24.7, "Pd": 20.7, "In": 20.3, "As": 21.8}}, "ground_state": {"method": "r²SCAN", "program": "our DFT code", "energy_above_hull_meV_per_atom": 74, "magnetic_order": "none"}, "run_times": {"this_property": ["Our DFT code, r²SCAN single point with Bader charges (10 atoms, 384 k-points): 60 s on 4 vCPUs (Intel Xeon)."]}}